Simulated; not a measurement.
{"formula": "BaYZn2", "space_group": "P4/mmm", "property": "relaxed structure and formation energy", "method": {"name": "r²SCAN", "program": "dft", "known_error": "On alloys and other crystals with few anions or none in our tests, it missed measured formation enthalpies by 0.05 eV per atom and volumes by 1.5% on average. Its competing phases and elements may have used any of our builds. Put on one zero, their energies agreed within 0.13 meV per atom in nine of ten, but about one magnetic run in fifty ended in another state."}, "notes": ["A learned potential took the relaxation's first steps, and DFT finished it. No distortion of lower symmetry was looked for, except any that an order of spins or orbitals brings, so the crystal may be unstable against one.", "The hull is built from a list of measured and predicted phases of these elements, in the same method. Most of those were relaxed by a learned potential and then loosely by DFT, which in a few left the potential's cell as it was.", "In our tests the cohesive energies of 22 transition metals missed by 0.4 eV per atom on average, and a compound carries its elements' errors in proportion.", "The states at the Fermi level are averaged over about 0.1 eV.", "The formation energy is relative to bcc Ba, hcp Y (ferromagnetic in r²SCAN, unlike the real metal; the moments lower that metal by about 40 meV per Y atom) and hcp Zn.", "Our list of phases has no other structure of this formula, so none was compared."], "values": {"formation_energy_eV_per_atom": -0.254, "energy_above_hull_meV_per_atom": 86, "cohesive_energy_eV_per_atom": 2.53, "band_gap_eV": 0.0, "states_at_fermi_level_per_eV_per_atom": 0.69, "unenhanced_sommerfeld_coefficient_mJ_per_K2_per_mol_of_atoms": 1.63, "density_g_per_cm3": 5.41, "volume_Å3_per_atom": 27.41, "magnetic_order": "none", "dimensions_of_bonding": 3, "is_polar": false, "nearest_neighbours_Å": {"Zn–Zn": 2.93, "Y–Zn": 3.04, "Ba–Zn": 3.58}, "neighbours": {"Ba": "8 Zn at 3.58 Å, 4 Ba at 3.77 Å and 2 Y at 3.86 Å", "Y": "8 Zn at 3.04 Å, 4 Y at 3.77 Å and 2 Ba at 3.86 Å", "Zn": "1 Zn at 2.93 Å, 4 Y at 3.04 Å and 4 Ba at 3.58 Å"}, "lowest_mixture_of_other_formulas": [{"formula": "YZn2", "space_group": "Imma", "share_of_atoms": 0.75, "formation_energy_eV_per_atom": -0.453, "structure_is_by_analogy": true}, {"formula": "Ba", "share_of_atoms": 0.25}], "energy_above_that_mixture_meV_per_atom": 86}, "structure": {"cell": {"a": 3.769, "c": 7.72}, "sites": [["Ba", "1a", 0, 0, 0], ["Y", "1b", 0, 0, 0.5], ["Zn", "2h", 0.5, 0.5, 0.31]], "relaxed_in": "r²SCAN", "before_relaxation": {"source": "a calculated one from the Alexandria database", "space_group": "P4/mmm", "cell": {"a": 3.797, "c": 7.746}, "sites": [["Ba", "1a", 0, 0, 0], ["Y", "1b", 0, 0, 0.5], ["Zn", "2h", 0.5, 0.5, 0.3068]]}}, "notes_on_the_results": {"notes": ["No lower state came from starting with parallel or opposed spins. The first, coarse run had moments, which died in the relaxation."]}, "run_times": {"relaxation_and_ground_state": ["The learned potential PET-MAD, first guess at the structure, which DFT may not use (4 atoms): 13 s on 4 vCPUs (AMD EPYC).", "r²SCAN single point, 11 runs: from 5 s (4 atoms, 294 k-points, light settings) to 14 s (8 atoms, 150 k-points, spin-polarised, light settings) on 4 vCPUs (Intel Xeon), summing to 95 s.", "r²SCAN relaxation, 2 runs (4 atoms, 384 k-points, spin-polarised, 5 steps): 23 to 32 s each on 4 vCPUs (Intel Xeon).", "r²SCAN relaxation (4 atoms, 1,960 k-points, 5 steps): 17 s on 16 vCPUs (Intel Xeon).", "r²SCAN single point with band energies (4 atoms, 384 k-points, bands at 205 k-points): 13 s on 4 vCPUs (Intel Xeon).", "Together these used 16 vCPU-minutes."]}}